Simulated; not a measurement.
{"formula": "SrY5Se6", "space_group": "C2/m", "property": "optical response and colour of a metal", "method": {"name": "r²SCAN+rVV10", "program": "dft", "known_error": "In our tests on 21 metals, its reflectance near 633 nm missed the measured one by 4 percentage points in the median, but by 19 to 28 in copper, TiN and AuAl₂, and in an earlier test by 38 in VN."}, "notes": ["The spectrum is that of independent particles, without local fields or spin–orbit coupling. The free electrons' damping isn't calculated, but taken as 0.1 eV. The transitions between bands are smeared by 0.1 eV, and their lifetimes, which would smooth peaks and dips, are left out.", "A reflectance is a flat surface's at normal incidence, and the colour is that of its mirror reflection in daylight. They and ε are means over polarisations. The film is free-standing and has that mean ε, and the sunlight is AM1.5G. The sphere is far smaller than the wavelength, and a value for a range is a mean over photon energy. The dip is the lowest clear local minimum from 390 to 750 nm, and its place is only rough.", "The lowest plasmon is taken as the first energy at which ε₁ rises through zero with an ε₂ under 2, or under 5 if that zero is sharp. The strongest peak of energy loss can lie far higher."], "structure": {"cell": {"a": 7.087, "b": 12.318, "c": 7.13, "beta": 109.48}, "sites": [["Sr", "2a", 0, 0, 0], ["Y", "2d", 0, 0.5, 0.5], ["Y", "4g", 0, 0.333, 0], ["Y", "4h", 0, 0.1613, 0.5], ["Se", "4i", 0.2583, 0, 0.7491], ["Se", "8j", 0.2433, 0.3289, 0.7427]], "relaxed_in": "r²SCAN+rVV10", "starting_structure": "a calculated one from the Alexandria database"}, "values": {"unscreened_plasma_energy_of_free_electrons_eV": 4.6, "least_unscreened_plasma_energy_over_polarisations_eV": 4.1, "polarisation_of_plasmon_and_onset": "in the direction in which the crystal conducts best", "lowest_plasmon_eV": 2.49, "interband_onset_eV": null, "width_of_clear_window_above_plasmon_eV": 0.0, "reflectance_percent": {"450 nm": 7, "550 nm": 44, "633 nm": 72, "650 nm": 75}, "permittivity_at_633_nm": {"ε1": -3.7, "ε2": 1.7}, "dip_in_reflectance": {"wavelength_nm": 420, "reflectance_percent": 6}, "interband_ε2": {"0.5 eV": 50, "0.75 eV": 10, "1 eV": 4.0, "1.25 eV": 2.4, "1.5 eV": 1.8, "2 eV": 1.3, "3 eV": 1.1, "5 eV": 6.6}, "plasmonic_quality_−ε1/ε2_at_633_nm": 2.3, "colour_CIELAB": {"L*": 73, "a*": 14, "b*": 64, "C*": 65}, "sunlight_absorbed_by_an_opaque_piece_percent": 34, "daylight_through_a_10_nm_film_percent": 83, "width_of_hyperbolic_range_eV": 0.0, "absorption_of_a_small_sphere_in_water_um2_per_um3": {"400 to 700 nm": 46, "700 to 1350 nm": 7.5}, "mean_interband_ε2_from_800_to_2500_nm": 8.6}, "ground_state": {"method": "r²SCAN+rVV10", "program": "dft", "energy_above_hull_meV_per_atom": 23, "magnetic_order": "none"}, "notes_on_the_results": {"notes": ["The free electrons' plasma energy is 4.60 eV (5.0 at 53° from a, 4.6 along b and 4.1 at 34° from c). The plasmon is given for light polarised in the direction in which the crystal conducts best. With the transitions between bands, the lowest plasmon lies at 2.49 eV, where that polarisation's ε₁ rises through zero and ε₂, with the free electrons' part, is 1.4.", "For light polarised in the direction in which the crystal conducts best, the ε₂ of the transitions between bands is already over 1 at 0.3 eV, the lowest energy that is looked at, so no onset is given. But it falls under 1 higher up. Counting only energies below 5 eV, it stays there longest from 3.04 eV, and that stretch ends at 3.61 eV. It is over 1 at the plasmon, so no clear window, in which it would stay under 1, opens there.", "Between 0.5 and 5 eV, a small sphere of it in water absorbs with its most prominent peak at 2.00 eV, where its cross-section for each volume is 132 μm² per μm³ and ε is −3.4 + 1.6i. The sphere's plasmon needs ε₁ near −3.5 and a small ε₂.", "From 7.63 eV to 7.96 eV, ε₁ is negative for one polarisation and positive for another. But to count as hyperbolic it has to be larger in size than ε₂ in both, and no such range is 0.05 eV wide. Within that stretch it comes nearest at 7.87 eV, where ε is −0.20 + 6.5i along b and 0.19 + 6.5i at 7° from a."]}, "run_times": {"this_property": ["r²SCAN+rVV10 single point with independent-particle optics (12 atoms, 6×6×6 k-mesh, 196 bands, k·p interpolation between the k-points): 1.8 min on 16 vCPUs (Intel Xeon)."]}}